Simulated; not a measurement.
{"formula": "SrLaCuSbO6", "space_group": "Pc", "property": "relaxed structure and formation energy", "method": {"name": "r²SCAN+U (U = 3 eV on Cu)", "program": "dft", "known_error": "On oxides, oxysalts and halides of mono- and divalent Cu in our tests, each left out of the fit of its elements' energies, it missed measured formation enthalpies by 0.02 eV per atom on average. Its competing phases and elements may have used any of our builds. Put on one zero, their energies agreed within 0.13 meV per atom in nine of ten, but about one magnetic run in fifty ended in another state."}, "notes": ["A learned potential took the relaxation's first steps, and DFT finished it. No distortion of lower symmetry was looked for, except any that an order of spins or orbitals brings, so the crystal may be unstable against one.", "The values with spin–orbit coupling rest on a further run, with no atom moved and the spins started along c. All the others leave it out.", "The hull is built from a list of measured and predicted phases of these elements, in the same method. Most of those were relaxed by a learned potential and then loosely by DFT, which in a few left the potential's cell as it was.", "The energies of the metals with a U, and of O₂, F₂ and Cl₂, each have a shift that is fitted to measured formation enthalpies.", "A label such as O1 counts that element's sites, in the structure's order.", "Our list of phases has no other structure of this formula, so none was compared.", "The relaxed crystal is itself among the listed phases, one from the Materials Project.", "Its gap is called direct or indirect in the zone of the magnetic cell, which is twice as large as the crystal's primitive cell and folds its bands.", "In our tests on ten oxides and oxychlorides of divalent Cu, the gap in r²SCAN with a U missed measured ones by 0.4 eV on average, and was from 1.0 too narrow to 0.4 too wide.", "r²SCAN+U can choose the wrong magnetic order, or give one to a crystal that really has none."], "caution": "Some of these results are doubtful; see the notes after them.", "structure": {"cell": {"a": 5.497, "b": 5.517, "c": 10.058, "beta": 122.47}, "sites": [["Sr", "2a", 0, 0.2229, 0], ["La", "2a", 0.4663, 0.2826, 0.4955], ["Cu", "2a", 0.2385, 0.2482, 0.7496], ["Sb", "2a", 0.7353, 0.2496, 0.2481], ["O", "2a", 0.0042, 0.4734, 0.7938], ["O", "2a", 0.0658, 0.0365, 0.2917], ["O", "2a", 0.4173, 0.4731, 0.2084], ["O", "2a", 0.4795, 0.0371, 0.7025], ["O", "2a", 0.5774, 0.268, 0.0216], ["O", "2a", 0.8768, 0.2387, 0.4739]], "relaxed_in": "r²SCAN+U (U = 3 eV on Cu)", "before_relaxation": {"source": "a calculated one from the Materials Project", "space_group": "Pc", "cell": {"a": 5.517, "b": 5.564, "c": 10.186, "beta": 121.84}, "sites": [["Sr", "2a", 0, 0.2184, 0], ["La", "2a", 0.4595, 0.2899, 0.4942], ["Cu", "2a", 0.2392, 0.2474, 0.7503], ["Sb", "2a", 0.7334, 0.2493, 0.2477], ["O", "2a", 0.0066, 0.4709, 0.7983], ["O", "2a", 0.0734, 0.0405, 0.2956], ["O", "2a", 0.4082, 0.4722, 0.2036], ["O", "2a", 0.4778, 0.0422, 0.6975], ["O", "2a", 0.5808, 0.272, 0.0233], ["O", "2a", 0.8638, 0.2368, 0.4706]]}}, "values": {"formation_energy_eV_per_atom": -2.443, "energy_above_hull_meV_per_atom": 22, "band_gap_eV": 2.15, "gap_is_direct": false, "least_direct_gap_eV": 2.3, "density_g_per_cm3": 6.55, "volume_Å3_per_atom": 12.87, "magnetic_order": "antiferromagnetic", "kind_of_order_is_decided_in_this_method": true, "net_moment_μB_per_formula_unit": 0.0, "formation_energy_with_spin_orbit_eV_per_atom": -2.439, "band_gap_with_spin_orbit_eV": 2.15, "dimensions_of_bonding": 3, "is_polar": true, "nearest_neighbours_Å": {"Sb–O": 1.96, "Cu–O": 1.99, "La–O": 2.39, "Sr–O": 2.46}, "neighbours": {"Sr": "10 O at 2.46 to 3.07 Å [2 more O at 3.39 to 3.40 Å]", "La": "10 O at 2.39 to 3.14 Å [2 more O at 3.47 to 3.51 Å]", "Cu": "6 O (4 at 1.99 to 2.00 and 2 at 2.34 to 2.39 Å) [CuO₆ octahedron, uneven bonds, angles 85 to 95°]", "Sb": "6 O (1 at 1.96, 1 at 1.97 and 4 at 2.00 Å) [SbO₆ octahedron, angles 86 to 94°]", "O1": "1 Sb at 2.00 Å, 1 Cu at 2.00 Å (Sb–O–Cu 155°), 1 Sr at 2.50 Å and 2 La at 2.62 and 3.05 Å", "O2 and O4": "1 Cu at 1.99 to 2.00 Å, 1 Sb at 2.00 Å (Cu–O–Sb 152 to 153°), 1 La at 2.45 to 2.46 Å and 2 Sr at 2.72 to 3.00 Å", "O3": "1 Cu at 1.99 Å, 1 Sb at 2.00 Å (Cu–O–Sb 156°), 1 Sr at 2.53 Å and 2 La at 2.66 and 2.95 Å", "O5": "1 Sb at 1.96 Å, 1 Cu at 2.34 Å, 1 Sr at 2.46 Å and 2 La at 2.53 and 3.08 Å", "O6": "1 Sb at 1.97 Å, 1 La at 2.39 Å, 1 Cu at 2.39 Å and 2 Sr at 2.61 and 3.03 Å"}, "shortest_distances_of_other_pairs_Å": {"La–Cu": 3.33, "Sr–Cu": 3.35, "La–Sb": 3.36, "Sr–Sb": 3.37, "Sr–La": 3.76, "Cu–Sb": 3.88}, "lowest_mixture_of_other_formulas": [{"formula": "Sr5La6Sb4O24", "space_group": "C2/c", "share_of_atoms": 0.433, "formation_energy_eV_per_atom": -3.025, "structure_is_by_analogy": true}, {"formula": "Sr2Sb2O7", "space_group": "Imma", "share_of_atoms": 0.244, "formation_energy_eV_per_atom": -2.429, "structure_is_from": "the Materials Project"}, {"formula": "CuO", "space_group": "C2/c", "share_of_atoms": 0.2, "formation_energy_eV_per_atom": -0.813, "structure_is_from": "the Materials Project"}, {"formula": "La3SbO7", "space_group": "Cmcm", "share_of_atoms": 0.122, "formation_energy_eV_per_atom": -3.252, "structure_is_from": "the Materials Project"}], "energy_above_that_mixture_meV_per_atom": 22}, "notes_on_the_results": {"notes": ["Through its 10 O, Sr shares faces with 2 La, 2 Cu and 2 Sb, edges with 4 La, 2 Cu and 2 Sb, and corners with 8 Sr. Through its 10 O, La shares faces with 2 Sr, 2 Cu and 2 Sb, edges with 4 Sr, 2 Cu and 2 Sb, and corners with 8 La. Through its 6 O, Cu shares faces with 2 Sr and 2 La, edges with 2 Sr and 2 La, and corners with 6 Sb. Through its 6 O, Sb shares faces with 2 Sr and 2 La, edges with 2 Sr and 2 La, and corners with 6 Cu.", "The formation energy is relative to fcc Sr (ferromagnetic in r²SCAN, unlike the real metal; the moments lower that metal by about 8 meV per Sr atom), double hcp La, Cu's fitted energy, rhombohedral Sb and O₂'s fitted energy.", "Occupations of the d shells' natural orbitals, out of 1 for each spin, with U = 3 eV on Cu: Cu, majority 1.00 × 3, 0.99 × 2 and minority 1.00 × 3, 0.99, 0.31.", "The electrons with a U may settle in several states, and this is the lowest that a search found in this cell."]}, "run_times": {"relaxation_and_ground_state": ["The learned potential PET-MAD, first guess at the structure, which DFT may not use (20 atoms): 16 s on 4 vCPUs (Intel Xeon).", "r²SCAN+U single point, 7 runs (20 atoms): from 22 s (36 k-points, light settings) to 50 s (36 k-points, spin-polarised) on 4 vCPUs (AMD EPYC), summing to 4.6 min.", "r²SCAN+U single point, 17 runs (spin-polarised): from 16 s (20 atoms, 36 k-points, light settings) to 2.8 min (40 atoms, 96 k-points) on 16 vCPUs (AMD EPYC), summing to 9.4 min.", "r²SCAN+U search for the lowest filling of the orbitals (20 atoms, 12 k-points, spin-polarised, light settings): 91 s on 4 vCPUs (AMD EPYC).", "r²SCAN+U search for the lowest filling of the orbitals (40 atoms, 8 k-points, spin-polarised, light settings): 31 s on 16 vCPUs (AMD EPYC).", "r²SCAN+U relaxation (20 atoms, 36 k-points, spin-polarised, 5 steps): 28 s on 16 vCPUs (AMD EPYC).", "r²SCAN+U single point with band energies, 3 runs (40 atoms, spin-polarised): from 56 s (18 k-points, bands at 12 k-points) to 4.9 min (96 k-points, bands at 78 k-points) on 16 vCPUs (AMD EPYC), summing to 8.2 min.", "r²SCAN+U+SOC single point with band energies (40 atoms, 18 k-points, bands at 12 k-points): 18 min on 16 vCPUs (AMD EPYC).", "Together these used 10 vCPU-hours."]}}